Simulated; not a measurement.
{"formula": "TiCo2", "space_group": "Fd-3m", "property": "dilute substitutional solute", "of": {"solute": "P"}, "method": {"name": "r²SCAN supercell, relaxed in a fixed cell and corrected for its strain", "program": "dft", "known_error": "In pure non-magnetic metals, plain r²SCAN missed 22 measured heats of solution by 0.13 eV on average and up to 0.5, 32 changes of volume by 0.6 Å³ and up to 3.8, with transition metals' the worst, and 18 bindings with a vacancy by 0.07 eV and up to 0.2, and all three heats at saturation were 0.3 to 0.7 eV too high; no compound was checked; no magnet was checked in this functional."}, "notes": ["The remaining notes are on the crystal's structure and ground state.", "r²SCAN puts the magnetic metals Cr, Fe and Co too low in energy beside many of their compounds, so one that has been made can seem unstable, most of all where that element is among its competing phases.", "r²SCAN can give a metal moments that are too large, or that the real one lacks, and can choose the wrong order."], "caution": "Some of these results are doubtful; see the notes after them.", "structure": {"origin_choice": 2, "cell": {"a": 6.688}, "sites": [["Ti", "8a", 0.125, 0.125, 0.125], ["Co", "16d", 0.5, 0.5, 0.5]], "relaxed_in": "r²SCAN", "starting_structure": "a measured one from the Crystallography Open Database"}, "values": {"replaces": "Co", "heat_of_solution_from_its_element_eV": -1.61, "chemical_potential_of_the_replaced_atom_for_that_heat_from_its_element_eV": 0.0, "heat_of_solution_at_saturation_eV": 0.97, "change_of_volume_Å3_per_solute_atom": -2.5}, "ground_state": {"method": "r²SCAN", "program": "dft", "energy_above_hull_meV_per_atom": 48, "magnetic_order": "ferrimagnetic"}, "notes_on_the_results": {"notes": ["One atom of P took the place of one of Co or Ti in a ferrimagnetic supercell of 48 atoms that repeats every 9.5 Å, and the atoms were relaxed in the fixed cell. Each of two unlike sites was calculated.", "Its heat of solution on Co is −1.61 eV, counted from black P (space group Cmce; measured enthalpies usually start from red P or else from white P, which lies higher), so dissolving it gives off heat. By these energies the host lies above a mixture of other phases, and so can't grow in equilibrium. The conditions that those would set stand in for its growth, with a chemical potential, counted from the element at 0 K, of 0.00 eV for Co. The heat would be 0.02 eV on Ti. At saturation the heat on Co is 0.97 eV, with chemical potentials, counted from the elements at 0 K, of −2.58 eV for P and 0.00 eV for Co, in equilibrium with elemental Co, solid TiCo from the Materials Project and solid TiCoP from the Materials Project. The higher the heat at saturation, the less dissolves. The host lies 48 meV per atom above its competing phases of other formulas, and is taken as level with them for the chemical potentials, which is a convention: setting them by the host and some of those phases could move a heat by many times that much.", "With the P on Co, relaxing moves the nearest atoms: 6 Co by 0.02 Å inwards; 6 Ti by under 0.01 Å. The P stays on the site, and as nearest neighbours has 6 Co at 2.34 Å and 6 Ti at 2.77 Å. By the cell's stress and the host's bulk modulus, each atom of P would shrink the crystal by 2.5 Å³, or 20% of a mean atom's volume. The P has next to no moment. It changes the crystal's net moment by −2.24 μB.", "On Ti the P would change the volume by −1.0 Å³, ends 0.67 Å off the site, has a moment of 0.10 μB along the host's, and has 6 Co at 2.38 to 2.58 Å and 3 Ti at 2.64 Å.", "No site between the atoms was calculated. Each cell was relaxed again after the P had been pushed 0.3 Å off its place, so that no symmetry could hold it. That lowered the cell's energy by 0.10 eV for the lone P on Ti, and the results above are for that form. A lower form may still have been missed. Zero-point motion and the entropy of vibrations are left out."]}, "run_times": {"this_property": ["Choice of a supercell: 3 s on 16 vCPUs (Intel Xeon).", "r²SCAN single point, 3 runs (6 atoms, 12×12×12 k-mesh, spin-polarised): 12 to 15 s each on 4 vCPUs (AMD EPYC), summing to 40 s.", "r²SCAN single point, 3 runs (48 atoms, 6×6×6 k-mesh, spin-polarised): 72 s to 8.6 min each on 16 vCPUs (AMD EPYC), summing to 11 min.", "r²SCAN relaxation in a fixed cell, 7 runs (48 atoms, 3×3×3 k-mesh, spin-polarised): from 26 s (4 steps) to 2.8 min (7 steps) on 16 vCPUs (AMD EPYC), summing to 9.7 min.", "Together these used 5.7 vCPU-hours.", "Its runs, timed or not, include those on the perfect crystal, but not any shared ones behind its elements' energies and its competing phases."]}}